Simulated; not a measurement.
{"formula": "ScZr2Rh2", "space_group": "Cmcm", "property": "Bader charges", "method": {"name": "r²SCAN, with Bader's analysis of the density", "program": "our DFT code", "known_error": "In our tests on over 100 crystals, our DFT code's and VASP's mean charges of an element differed by 0.01 e in the median, and by about 0.3 e at most, in perchlorates, where our DFT code's match a calculation with all the electrons."}, "notes": ["Sites are numbered by element in the order of the structure's list, and are given only where an element's atoms differ by 0.05 e or more.", "A Bader charge is not an oxidation state: in a salt it's usually smaller, and in an alloy it also counts how the atoms share the space.", "Our own script averages the atoms' charges, and gives any maximum of the density on a bond between two like atoms of a non-metal or metalloid to those atoms.", "Electrons between the atoms, as in an electride, count as an atom's unless the density has a maximum there."], "caution": "The crystal's structure or ground state is in some doubt; see the notes after the results.", "values": {"mean_charges_e": {"Sc": 1.49, "Zr": 0.99, "Rh": -1.74}, "charges_of_unlike_sites_e": {"Zr1": 0.37, "Zr2": 1.61, "Rh1": -1.9, "Rh2": -1.57}, "mean_basin_volumes_Å3": {"Sc": 11.1, "Zr": 16.4, "Rh": 23.8}}, "structure": {"cell": {"a": 3.38, "b": 23.328, "c": 4.644}, "sites": [["Sc", "4c", 0, 0.1435, 0.25], ["Zr", "4c", 0, 0.7583, 0.25], ["Zr", "4c", 0, 0.9504, 0.25], ["Rh", "4c", 0, 0.3572, 0.25], ["Rh", "4c", 0, 0.5458, 0.25]], "relaxed_in": "r²SCAN", "starting_structure": "a calculated one from the Alexandria database"}, "ground_state": {"method": "r²SCAN", "program": "our DFT code", "energy_above_hull_meV_per_atom": 65, "magnetic_order": "ferromagnetic", "kind_of_order_is_decided_in_this_method": false}, "notes_on_the_results": {"notes": ["The remaining notes are on the crystal's structure and ground state.", "The magnetic order is undecided, since the lowest states are too close to rank with confidence. DFT often gives a metal weak moments that the real one lacks, so this one's may not be real."]}, "run_times": {"this_property": ["Our DFT code, r²SCAN single point with Bader charges (10 atoms, 640 k-points, spin-polarised): 49 s on 16 vCPUs (Intel Xeon)."]}}